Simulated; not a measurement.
{"formula": "La2BiN", "space_group": "P4/nmm", "property": "Seebeck coefficient against doping and temperature", "of": {"carriers": "electrons"}, "method": {"name": "Boltzmann equation at a constant relaxation time, on r²SCAN's bands with spin–orbit coupling and without rVV10", "program": "The DFT code and BoltzTraP2 26.3.1", "known_error": "In our tests on six undoped semimetals at 300 K, it had the wrong sign in four, and missed the measured coefficients by 9 to 177 μV/K. In later tests with the DFT code on ScAs and WSi₂, whose bands overlap by over 1 eV, it had the right signs, and missed their small coefficients by up to 7 μV/K. Our only test on a doped crystal whose bands overlap by over 0.1 eV in r²SCAN was Cu₃SbSe₄, which is really a semiconductor, and there it missed measured coefficients by up to 340 μV/K. Our checks add no k-points between the lines that a note describes, so a value can occasionally be off by several times what they show, above all where many bands cross near an edge, as in a supercell."}, "notes": ["Each mass is that of one parabolic band with as many electrons and the same conductivity or Seebeck coefficient. Those are of the electrons alone, and count the undoped crystal's own among them.", "While one sign of carrier conducts, the coefficient depends on how the relaxation time changes with energy, and not on its length. The second set of values has scattering in proportion to the density of states, which in doped crystals missed measurements by more, nearly always falling short, and sometimes had the wrong sign. Among undoped semimetals it had the measured sign in CoSi, NbP, NbAs, TaAs and ScAs, but on r²SCAN's bands not in Fe₂VAl.", "Doping only moves the Fermi level in the static crystal's bands, which is crude at 10²¹ per cm³. Phonon drag and polarons are left out, and whether the crystal can be so doped or so heated isn't calculated."], "caution": "Some of these results are doubtful; see the notes after them.", "structure": {"origin_choice": 2, "cell": {"a": 4.81, "c": 9.498}, "sites": [["La", "2a", 0.75, 0.25, 0], ["La", "2c", 0.25, 0.25, 0.3269], ["Bi", "2c", 0.25, 0.25, 0.6995], ["N", "2c", 0.25, 0.25, 0.0884]], "relaxed_in": "r²SCAN+rVV10", "starting_structure": "a calculated one from the Materials Project"}, "values": {"net_doping_per_cm3": [1e+18, 1e+19, 1e+20, 1e+21], "seebeck_coefficient_microvolt_per_K": {"300 K": [-14, -15, -25, -24], "600 K": [-7, -9, -27, -47], "900 K": [1, -1, -19, -66]}, "seebeck_coefficient_with_scattering_by_density_of_states_microvolt_per_K": {"300 K": [-6, -7, -14, -25], "600 K": [-11, -12, -22, -41], "900 K": [-22, -23, -32, -48]}, "seebeck_coefficient_by_axis_microvolt_per_K": {"a": {"300 K": [-37, -38, -41, -25], "600 K": [-43, -45, -57, -49], "900 K": [-40, -42, -57, -69]}, "c": {"300 K": [64, 63, 52, 29], "600 K": [104, 104, 103, 43], "900 K": [135, 135, 137, 38]}}, "conductivity_over_relaxation_time_1e18_per_ohm_m_s": {"300 K": [14, 14, 15, 41], "600 K": [17, 17, 17, 41], "900 K": [21, 21, 21, 42]}, "conductivity_over_relaxation_time_by_axis_1e18_per_ohm_m_s": {"a": {"300 K": [16, 16, 19, 60], "600 K": [19, 19, 21, 60], "900 K": [24, 24, 26, 61]}, "c": {"300 K": [9.6, 9.3, 7.4, 2.1], "600 K": [12, 12, 9.8, 2.8], "900 K": [15, 14, 12, 4.0]}}, "undoped_seebeck_coefficient_microvolt_per_K": {"300 K": -13, "600 K": -7, "900 K": 1}, "undoped_seebeck_coefficient_with_scattering_by_density_of_states_microvolt_per_K": {"300 K": -6, "600 K": -11, "900 K": -22}, "undoped_seebeck_coefficient_by_axis_microvolt_per_K": {"a": {"300 K": -37, "600 K": -43, "900 K": -40}, "c": {"300 K": 64, "600 K": 104, "900 K": 135}}, "undoped_conductivity_over_relaxation_time_1e18_per_ohm_m_s": {"300 K": 14, "600 K": 17, "900 K": 21}, "undoped_conductivity_over_relaxation_time_by_axis_1e18_per_ohm_m_s": {"a": {"300 K": 16, "600 K": 19, "900 K": 24}, "c": {"300 K": 9.6, "600 K": 12, "900 K": 15}}, "undoped_carriers_of_each_sign_per_cm3": {"300 K": 9.2e+19, "600 K": 1.4e+20, "900 K": 2e+20}, "fermi_level_above_the_conduction_band_bottom_eV": {"300 K": [0.08, 0.08, 0.11, 0.35], "600 K": [0.08, 0.08, 0.11, 0.35], "900 K": [0.08, 0.08, 0.11, 0.35]}, "conductivity_mass_in_electron_masses": {"300 K": [0.39, 0.39, 0.43, 0.69], "600 K": [0.48, 0.48, 0.51, 0.69], "900 K": [0.56, 0.56, 0.57, 0.69]}, "seebeck_mass_in_electron_masses": {"300 K": [0.76, 0.76, 0.78, 0.8], "600 K": [0.81, 0.81, 0.82, 0.82], "900 K": [0.83, 0.84, 0.84, 0.85]}, "highest_power_factor_over_relaxation_time_1e10_W_per_m_K2_s": {"300 K": 3.1, "600 K": 9.3, "900 K": 18}, "doping_at_that_power_factor_per_cm3": {"300 K": 6e+20, "600 K": 8e+20, "900 K": 1e+21}, "seebeck_coefficient_at_that_power_factor_microvolt_per_K": {"300 K": -34, "600 K": -52, "900 K": -66}, "overlap_of_these_bands_eV": 0.2}, "ground_state": {"method": "r²SCAN+rVV10", "program": "dft", "energy_above_hull_meV_per_atom": 0, "magnetic_order": "none"}, "notes_on_the_results": {"notes": ["The undoped crystal's own electrons and holes change the coefficient by 10 μV/K or more up to 10²⁰ per cm³ at 300 K, up to 10²⁰ at 600 K and up to 10²⁰ at 900 K, and the second set's often at heavier doping and lower temperature too. Those values, of which some even have their sign reversed, hang on the overlap, and on giving electrons and holes the same relaxation time. r²SCAN can close a real gap.", "The bands have an overlap of 0.20 eV, against an overlap of 0.10 eV without spin–orbit coupling. A narrow gap or an overlap can change much with the method, and these results with it. r²SCAN puts empty f bands too low and filled ones too high, so these results would be unreliable if the narrow f bands of La lay near a band edge, which this calculation doesn't tell.", "Within 0.3 eV of their bottom, the conduction bands have minima at a point near k = (0.05, 0.05, 0.5) (4 valleys) and at a point near k = (0, 0, 0.19) (2 valleys, 0.09 eV higher). Here k is in the reciprocal axes of the conventional cell. Valleys with a barrier of under 15 meV between them count as one. Where two bands cross, the interpolation can make the crossing look like a valley.", "The sums count the calculated bands' states within 1.2 eV of the band edges, with BoltzTraP2's limit on the Fermi function's argument (fd._FD_XMAX) set to 60. For the second set, our script finds the mean squared velocity at each energy in bins of 0.005 meV, on up to eight randomly shifted k-meshes.", "BoltzTraP2 interpolated the bands from 709 k-points that symmetry leaves distinct, and misses further points near the edges by about 1 meV. The crystal's lattice planes lie up to 9.5 Å apart, so each k-point near a band edge was put on a line of 12 across the zone, at right angles to those planes. As a check, the sums were repeated with lines of half as many, and with a Fourier series that is smoother from one line to the next, and on a coarser mesh of the interpolated bands, each time with other random shifts. That changes the given tables of Seebeck coefficients and conductivities by 4% or less, with a coefficient's size taken as at least 86 μV/K and at most 500.", "If the real crystal has a gap, even HSE06 may leave it too narrow or closed, since the structure was relaxed without one, which can move the bonds that set it.", "The undoped values hang on the overlap, and the coefficient above all on the assumption that electrons and holes have the same relaxation time. At 900 K the two sets disagree even in its sign, so the bands alone don't settle it.", "The values without an axis are for grains of all orientations side by side. It can conduct under 5% as well along c as it does at best, so the coefficient there is of little use, and a few carriers of the other sign can set it.", "The highest power factor is sought among the dopings of 10¹⁷ to 10²¹ per cm³ that give the coefficient the carriers' own sign, and leave the Fermi level within 0.5 eV of the overlap. At 900 K it is still rising at one of those limits. At 300, 600 and 900 K its coefficient is under 100 μV/K in size, so the carriers' own conduction of heat would leave a poor thermoelectric.", "The remaining notes are on the crystal's structure and ground state.", "The ground state's bands, in r²SCAN+rVV10, touch or overlap only slightly, and that functional can close a real gap.", "Spin–orbit coupling takes the ground state's density of states at the Fermi level from 0.06 to 0.10 per eV per atom."]}, "run_times": {"this_property": ["r²SCAN single point, 2 runs (8 atoms): 9 s (75 k-points) and 12 s (400 k-points) on 4 vCPUs (AMD EPYC).", "r²SCAN single point with band energies, 2 runs (8 atoms, 192 k-points): 7 s (bands at 121 k-points) and 19 s (bands at 327 k-points) on 16 vCPUs (AMD EPYC).", "r²SCAN single point with band energies (8 atoms, 192 k-points, bands at 13 k-points): 14 s on 4 vCPUs (AMD EPYC).", "r²SCAN+SOC single point with band energies, 4 runs (8 atoms, 216 k-points): from 15 s (bands at 30 k-points) to 44 s (bands at 180 k-points) on 16 vCPUs (AMD EPYC), summing to 2.0 min.", "r²SCAN+SOC single point with band energies, 2 runs (8 atoms, 216 k-points): 4.3 min (bands at 163 k-points) and 5.3 min (bands at 164 k-points) on 4 vCPUs (Intel Xeon).", "BoltzTraP2, band interpolation and Boltzmann transport, 4 runs (8 atoms, 7 bands): from 13 s to 27 s (both of those: 709 irreducible k-points) on 4 vCPUs (AMD EPYC), summing to 81 s.", "BoltzTraP2, band interpolation and search for valleys (8 atoms, 7 bands, 388 irreducible k-points): 10 s on 4 vCPUs (AMD EPYC).", "Together these used 87 vCPU-minutes."]}}